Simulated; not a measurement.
{"formula": "LaRuBN", "space_group": "P4/nmm", "property": "electric field gradients and quadrupole couplings", "method": {"name": "r²SCAN", "program": "dft", "known_error": "In our tests on 74 crystals, none a known magnet or with a U, 83 quadrupole couplings lay typically 10% from the measured ones, but small ones can be far off, and in four salts with nearly degenerate d orbitals Fe's Mössbauer splittings were mostly 1.6 to 3 times too large."}, "notes": ["The gradients are for atoms at rest. Vzz is the tensor's principal value of largest size. A coupling is the size of eQVzz/h, for the isotope's tabulated quadrupole moment Q (Stone, IAEA, INDC(NDS)-0833, 2021)."], "caution": "Some of these results are doubtful; see the notes after them.", "values": {"sites": {"La": {"Vzz_1e21_V_per_m2": -4.06, "asymmetry": 0.0, "isotope": "139La", "quadrupole_coupling_size_MHz": 20.2, "highest_NQR_line_MHz": 4.34}, "Ru": {"Vzz_1e21_V_per_m2": 9.14, "asymmetry": 0.0, "isotope": "101Ru", "quadrupole_coupling_size_MHz": 102, "highest_NQR_line_MHz": 30.5}, "B": {"Vzz_1e21_V_per_m2": -1.35, "asymmetry": 0.0, "Vzz_axis": "along c (towards a neighbouring N)", "isotope": "11B", "quadrupole_coupling_size_MHz": 1.33, "highest_NQR_line_MHz": 0.663}, "N": {"Vzz_1e21_V_per_m2": -0.3, "asymmetry": 0.0, "isotope": "14N", "quadrupole_coupling_size_MHz": 0.149, "highest_NQR_line_MHz": 0.112}}}, "structure": {"origin_choice": 2, "cell": {"a": 3.774, "c": 7.87}, "sites": [["La", "2c", 0.25, 0.25, 0.3297], ["Ru", "2a", 0.75, 0.25, 0], ["B", "2c", 0.25, 0.25, 0.8407], ["N", "2c", 0.25, 0.25, 0.6534]], "relaxed_in": "r²SCAN", "starting_structure": "a calculated one, made by putting other elements into a structure from the Materials Project or the Crystallography Open Database and relaxing it with the learned potential PET-OMat"}, "ground_state": {"method": "r²SCAN", "program": "dft", "energy_above_hull_meV_per_atom": 15, "magnetic_order": "antiferromagnetic", "kind_of_order_is_decided_in_this_method": false}, "notes_on_the_results": {"notes": ["The run for the nuclei lost most of the crystal's weak moments, so its values aren't those of the magnetic state.", "By Löwdin's projections, B's p orbital along the axis of Vzz holds 0.84 electrons, and the two across it 0.78 each on average. These counts move charge from anions to cations, so they compare only between sites with like neighbours, and to about 0.03 electron. In our tests an imbalance of under 0.2 electron followed the gradient poorly.", "At La, Ru and N, a coarser mesh of k-points may change the gradient by up to a quarter, or by 0.04 × 10²¹ V/m² where it is small.", "The remaining notes are on the crystal's structure and ground state.", "The magnetic order is undecided, since the lowest states are too close to rank with confidence. Only some starts reach its moments, and DFT often gives such a metal moments that the real one lacks, so this one's may not be real."]}, "run_times": {"this_property": ["r²SCAN single point with electric field gradients, 2 runs (16 atoms, spin-polarised): 21 s (392 k-points) and 40 s (864 k-points) on 16 vCPUs (AMD EPYC).", "r²SCAN single point (16 atoms, 392 k-points, spin-polarised): 25 s on 16 vCPUs (AMD EPYC).", "Together these used 23 vCPU-minutes."]}}